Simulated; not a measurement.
{"material": "amorphous Al₇₈Ca₁₄Sr₈ oxynitride with 37% N", "family": "silicate glasses and oxynitrides", "design": {"base": "Al", "second": "Sr", "second_percent": 8, "third": "Ca", "third_percent": 14, "fourth": null, "fourth_percent": 0, "nitrogen": 37}, "nominal_atomic_percent": {"Al": 35.9, "Ca": 6.44, "N": 19.97, "O": 34.01, "Sr": 3.68}, "method": "One cell of this glass, which learned potentials quenched from the melt and DFT then relaxed. One cell's values scatter about the glass's. Springs kept the hot anions from pairing. So fast a quench leaves more disorder than a real glass has, and the composition may really crystallise or unmix. VASP then calculated the cells in r²SCAN+rVV10 at one k-point, without spin. A cell counts as relaxed if no force is over 0.15 eV/Å. A learned potential proposes how the ions follow a strain or a field, and directions in which it slides are pinned. That can leave one cell's modulus a fifth too high. The moduli are Voigt's averages, an upper bound. Neighbours are counted within 1.32 times the cation's usual distance to its three nearest anions, and their means are over the cations. The mean bond length averages each kind of bond's median. The formation energy is from the elements' crystals and molecules, whose runs had their own cutoff and k-meshes, with no correction. The electrons' responses are plain r²SCAN's. The spectrum is of independent electrons on a finer mesh, with the empty bands raised by HSE06's shift. Tauc's line is fitted where α is 30,000 to 200,000 per cm, and no gap is given where it ends well below the cells' lowest transitions. The index is at 633 nm, from ε∞ in a finite field, with that spectrum's dispersion.", "check_against_measurements": {"summary": "Against measurements on dense films and bulk glasses of oxides and oxynitrides, this method's mean error, and its root-mean-square error in a change, were: density 1% low and 5% (45 cases); Young's modulus 18% low and 21% (29 cases); index 1% high and 3% (34 cases); dielectric constant κ 3% low and 37% (76 cases); Tauc gap 13% low and 23% (31 cases, and 1 with no value). Over amorphous materials of all sorts, they were 1% high and 2% for 50 bond lengths, and 1% high and 13% for 53 coordination numbers. No formation energy or thermal conductivity was compared.", "properties": {"density": {"bar": "met", "least_change_taken_as_resolved": "12%"}, "Young's modulus": {"bar": "missed, with an error in a change of 21% (23% among films), against a bar of 11% and 64% for predicting no change", "least_change_taken_as_resolved": "26%"}, "refractive index": {"bar": "missed, with an error in a change of 4.1% among films, against a bar of 3.5% and 19% for predicting no change", "least_change_taken_as_resolved": "7%"}, "dielectric constant κ": {"bar": "missed, with an error in a change of 37% (45% among films), against a bar of 15% and 90% for predicting no change", "least_change_taken_as_resolved": "45%"}, "Tauc gap": {"bar": "missed, with an error in a change of 23%, against a bar of 9% and 39% for predicting no change", "least_change_taken_as_resolved": "26%"}, "mean bond length": {"bar": "missed, with an error in a change of 2.7% among films, against a bar of 2% and 22% for predicting no change", "least_change_taken_as_resolved": "4%"}, "mean coordination number": {"bar": "missed, with an error in a change of 13% (15% among films), against a bar of 10% and 69% for predicting no change", "least_change_taken_as_resolved": "17%"}}}, "atoms_in_the_cell": {"Al": 36, "Ca": 7, "N": 20, "O": 34, "Sr": 3}, "density_g_per_cm3": 3.238, "youngs_modulus_gpa": 159.725, "mean_coordination": 4.674, "mean_bond_length_angstrom": 2.042, "formation_energy_ev_per_atom": -2.524, "static_dielectric_constant": 11.045, "refractive_index": 1.861, "tauc_gap_ev": 4.605, "bulk_modulus_gpa": 113.685, "shear_modulus_gpa": 63.091, "electronic_dielectric_constant": 3.37, "hse06_gap_between_levels_at_gamma_ev": 3.723, "failures": [], "structure_from_the_learned_potential": {"cubic_cell_side_angstrom": 10.638, "positions_angstrom": {"Al": [[7.313, 7.831, 6.929], [0.264, 9.683, 10.289], [8.659, 6.96, 4.402], [5.933, 0.432, 2.75], [8.438, 1.128, 0.403], [4.219, 0.872, 7.122], [9.536, 4.009, 0.625], [7.147, 0.977, 5.769], [3.711, 1.666, 2.044], [3.637, 9.287, 1.472], [1.848, 2.666, 6.48], [8.078, 8.925, 1.455], [9.892, 7.184, 0.6], [10.15, 8.035, 8.096], [6.447, 3.35, 1.257], [2.354, 6.247, 7.14], [0.953, 7.845, 5.112], [0.153, 5.91, 2.758], [5.39, 5.687, 7.335], [0.977, 1.521, 1.071], [7.926, 9.391, 4.156], [1.066, 3.153, 3.041], [0.8, 8.92, 2.192], [9.667, 5.26, 8.039], [0.092, 4.937, 5.581], [8.158, 10.348, 8.282], [7.746, 4.299, 5.471], [10.138, 10.469, 5.896], [7.417, 7.367, 9.282], [9.635, 2.472, 5.753], [5.45, 5.266, 10.432], [2.005, 9.273, 7.516], [7.65, 6.042, 2.277], [4.427, 5.926, 2.055], [2.918, 0.11, 10.054], [2.608, 5.423, 4.404]], "Ca": [[0.025, 1.54, 8.499], [8.971, 1.605, 3.105], [4.726, 8.408, 8.381], [3.26, 3.303, 9.553], [5.708, 0.417, 10.239], [2.156, 0.517, 4.298], [2.432, 7.292, 10.528]], "N": [[10.396, 6.481, 4.509], [0.403, 8.906, 6.604], [2.491, 6.917, 5.426], [8.678, 0.672, 6.78], [9.268, 4.156, 6.565], [8.221, 2.806, 1.081], [7.409, 10.597, 1.484], [9.368, 5.631, 1.573], [6.959, 8.99, 8.32], [1.756, 9.651, 0.866], [0.514, 1.425, 5.997], [6.18, 5.294, 1.538], [6.015, 6.208, 9.022], [4.189, 9.384, 10.366], [8.685, 6.876, 7.953], [4.116, 10.529, 2.717], [2.702, 1.642, 0.494], [7.879, 7.877, 2.96], [6.589, 10.558, 4.405], [5.49, 2.186, 2.26]], "O": [[2.524, 7.698, 8.203], [3.771, 5.454, 0.403], [5.653, 3.486, 10.217], [8.08, 7.618, 0.225], [5.867, 1.431, 6.846], [7.845, 2.541, 4.987], [8.19, 8.235, 5.514], [10.301, 3.457, 4.246], [0.434, 3.288, 1.238], [0.579, 1.33, 2.779], [1.585, 2.969, 8.158], [3.508, 9.879, 6.746], [6.301, 4.435, 6.448], [7.781, 1.009, 9.423], [1.547, 4.922, 3.053], [7.748, 5.452, 4.131], [0.571, 5.854, 7.316], [9.455, 10.249, 4.253], [1.309, 9.032, 3.841], [3.339, 1.893, 6.009], [3.922, 7.628, 2.131], [0.803, 7.176, 1.714], [10.253, 0.814, 0.097], [9.464, 4.288, 9.488], [3.718, 5.218, 7.604], [1.525, 10.309, 8.925], [9.649, 9.617, 8.929], [2.766, 2.553, 3.296], [3.992, 1.085, 8.832], [5.736, 7.191, 6.425], [9.867, 9.016, 1.209], [4.192, 5.305, 3.691], [1.804, 4.247, 5.581], [0.192, 7.615, 9.766]], "Sr": [[7.241, 3.157, 8.44], [4.877, 3.135, 4.597], [4.437, 8.344, 4.55]]}}, "structure_relaxed_by_dft": {"cubic_cell_side_angstrom": 10.625, "positions_angstrom": {"Al": [[7.304, 7.82, 6.912], [0.265, 9.662, 10.27], [8.643, 6.96, 4.402], [5.924, 0.429, 2.746], [8.435, 1.125, 0.403], [4.219, 0.867, 7.119], [9.524, 4.014, 0.626], [7.135, 0.969, 5.764], [3.702, 1.665, 2.044], [3.64, 9.27, 1.474], [1.853, 2.663, 6.48], [8.061, 8.914, 1.443], [9.881, 7.175, 0.597], [10.13, 8.035, 8.081], [6.438, 3.353, 1.257], [2.353, 6.235, 7.133], [0.957, 7.832, 5.1], [0.152, 5.898, 2.752], [5.377, 5.682, 7.317], [0.971, 1.543, 1.065], [7.911, 9.39, 4.14], [1.07, 3.148, 3.051], [0.806, 8.911, 2.181], [9.666, 5.256, 8.023], [0.086, 4.911, 5.558], [8.141, 10.346, 8.269], [7.734, 4.295, 5.465], [10.133, 10.455, 5.88], [7.407, 7.357, 9.261], [9.603, 2.447, 5.768], [5.431, 5.256, 10.412], [2.007, 9.256, 7.504], [7.637, 6.046, 2.272], [4.419, 5.903, 2.055], [2.906, 0.096, 10.052], [2.615, 5.408, 4.406]], "Ca": [[0.024, 1.516, 8.482], [8.975, 1.637, 3.101], [4.722, 8.408, 8.382], [3.246, 3.293, 9.546], [5.684, 0.476, 10.244], [2.167, 0.518, 4.301], [2.433, 7.278, 10.516]], "N": [[10.381, 6.472, 4.503], [0.402, 8.894, 6.591], [2.496, 6.911, 5.419], [8.682, 0.696, 6.771], [9.255, 4.144, 6.559], [8.207, 2.809, 1.072], [7.401, 10.593, 1.491], [9.349, 5.628, 1.577], [6.955, 8.979, 8.299], [1.775, 9.61, 0.844], [0.522, 1.421, 5.994], [6.168, 5.288, 1.53], [6.007, 6.199, 9.005], [4.212, 9.386, 10.365], [8.671, 6.862, 7.931], [4.104, 10.518, 2.723], [2.698, 1.636, 0.494], [7.863, 7.871, 2.956], [6.559, 10.538, 4.406], [5.484, 2.181, 2.248]], "O": [[2.524, 7.685, 8.196], [3.754, 5.435, 0.406], [5.641, 3.475, 10.204], [8.077, 7.606, 0.216], [5.87, 1.416, 6.861], [7.817, 2.536, 4.98], [8.187, 8.245, 5.506], [10.287, 3.441, 4.25], [0.429, 3.297, 1.248], [0.587, 1.328, 2.771], [1.575, 2.955, 8.158], [3.505, 9.866, 6.732], [6.292, 4.428, 6.444], [7.774, 1.013, 9.414], [1.547, 4.917, 3.059], [7.734, 5.45, 4.127], [0.578, 5.839, 7.298], [9.429, 10.263, 4.246], [1.3, 9.026, 3.835], [3.342, 1.889, 6.01], [3.919, 7.609, 2.13], [0.798, 7.165, 1.71], [10.248, 0.813, 0.1], [9.463, 4.296, 9.48], [3.71, 5.196, 7.589], [1.528, 10.281, 8.914], [9.636, 9.62, 8.909], [2.766, 2.55, 3.301], [3.971, 1.079, 8.825], [5.728, 7.183, 6.41], [9.856, 9.008, 1.208], [4.192, 5.275, 3.687], [1.802, 4.23, 5.573], [0.189, 7.614, 9.749]], "Sr": [[7.233, 3.16, 8.427], [4.882, 3.119, 4.601], [4.443, 8.361, 4.55]]}}, "run_times": ["melt and quench on the learned potential PET-MAD-S 1.6 (with VASP's single points, to correct its pressure), 6 runs (100 to 102 atoms): 6,044 to 10,255 s each on 4 vCPUs (AMD EPYC).", "r²SCAN+rVV10 relaxation in VASP, 6 runs (100 to 102 atoms): 239 to 1,529 s each on 16 vCPUs (AMD EPYC).", "r²SCAN response to a field in VASP, 4 runs (100 to 102 atoms): 1,301 to 1,741 s each on 16 vCPUs (AMD EPYC).", "r²SCAN+rVV10 force constants in VASP, 4 runs (100 to 102 atoms): 409 to 783 s each on 16 vCPUs (AMD EPYC, Intel Xeon).", "r²SCAN+rVV10 elastic constants in VASP, 6 runs (100 to 102 atoms): 560 to 1,495 s each on 16 vCPUs (AMD EPYC, Intel Xeon).", "HSE06 levels in VASP, 4 runs (100 to 102 atoms): 149 to 246 s each on 16 vCPUs (AMD EPYC, Intel Xeon).", "r²SCAN optical spectrum in VASP, 4 runs (100 to 102 atoms): 598 to 1,785 s each on 16 vCPUs (AMD EPYC, Intel Xeon)."]}